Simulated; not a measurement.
{"formula": "Ba2ScSbO6", "space_group": "Fm-3m", "property": "quasiparticle band gap", "method": {"name": "G₀W₀ from r²SCAN, without phonons or spin–orbit coupling, but for the values that name the coupling", "program": "dft", "known_error": "In our tests on 25 oxides such as SnO₂, CaO and LaAlO₃, G₀W₀ from r²SCAN missed 12 measured band gaps by 0.4 eV on average, either way, and lay 0.3 above 13 edges of absorption."}, "notes": ["For the gap with spin–orbit coupling, each band edge is moved as the coupling moves it in r²SCAN.", "Excitons absorb light below this gap: by some tens of meV in a covalent semiconductor, by up to several tenths of an eV in an oxide, and by 1 to 4 eV where molecular ions or separate groups, such as NO₂⁻ or VO₄³⁻, hold them.", "The DFT code gives the quasiparticle levels, and our own scripts extrapolate them in plane waves and k-points and interpolate them onto a denser mesh of k-points.", "Coordinates of k are in the reciprocal axes of the conventional cell."], "structure": {"cell": {"a": 8.221}, "sites": [["Ba", "8c", 0.25, 0.25, 0.25], ["Sc", "4a", 0, 0, 0], ["Sb", "4b", 0.5, 0.5, 0.5], ["O", "24e", 0.257, 0, 0]], "relaxed_in": "r²SCAN", "starting_structure": "a calculated one from the Materials Cloud three-dimensional crystals database, as copied in the data set Massive Atomic Diversity"}, "values": {"band_gap_eV": 6.07, "gap_type": "direct, or nearly so", "valence_top_at": "Γ", "conduction_bottom_at": "Γ", "least_direct_gap_eV": 6.07, "numerical_error_eV": 0.06, "quasiparticle_weight_at_valence_top": 0.77, "quasiparticle_weight_at_conduction_bottom": 0.82, "gap_between_the_same_states_in_r²SCAN_eV": 4.54, "gap_between_the_same_states_with_bare_exchange_eV": 14.4, "band_gap_with_spin_orbit_eV": 6.07, "least_direct_gap_with_spin_orbit_eV": 6.07}, "measured": ["Measured: band gap 4.2 eV (powder, diffuse reflectance)."], "ground_state": {"method": "r²SCAN", "program": "dft", "energy_above_hull_meV_per_atom": 0, "band_gap_eV": 4.19, "band_gap_with_spin_orbit_eV": 4.19, "magnetic_order": "none"}, "notes_on_the_results": {"notes": ["Other k-points, in another valley or along a flat band, lie so near an edge in energy that whether the gap is direct is too close to tell. Taken at face value, the valence band is 0.03 eV lower at a point near k = (0.5, 0, 0) than at Γ, and the conduction band is 0.01 eV higher at X than at Γ.", "In r²SCAN the conduction-band bottom is at X, where G₀W₀'s band is too near its own bottom to tell which is lower.", "In r²SCAN, G₀W₀'s two edge states lie 0.35 eV farther apart than r²SCAN's own band edges.", "On 64 k-points, with the screening and the empty bands cut off at 100 eV, G₀W₀'s gap is an unconverged 5.92 eV. Extrapolating the mesh, from 16 and 64 points, changes that by −0.01 eV. Extrapolating the basis, by runs with harder PAW files and cutoffs of up to 260 eV on a coarser mesh, and by a remainder that is fitted to higher cutoffs in small cells, changes it by +0.15 eV. The numerical error is about ±0.06 eV, mostly from the basis.", "Spin–orbit coupling changes r²SCAN's gap by under 0.02 eV."]}, "run_times": {"this_property": ["G₀W₀@r²SCAN quasiparticle energies with their ground state, 6 runs (10 atoms): from 7 s (4 k-points, 356 bands, 100 eV screening cutoff) to 31 s (4 k-points, 1,367 bands, 260 eV screening cutoff) on 4 vCPUs (AMD EPYC), summing to 1.7 min.", "r²SCAN single point with band energies (10 atoms, 4×4×4 k-mesh, bands at 4 k-points): 5 s on 4 vCPUs (AMD EPYC).", "r²SCAN+SOC single point with band energies (10 atoms, 4×4×4 k-mesh, with a search for the band edges over many further k-points): 13 s on 16 vCPUs (AMD EPYC).", "Together these used 11 vCPU-minutes."]}}